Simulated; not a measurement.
{"formula": "ZnInGaO4", "space_group": "R3m", "property": "point defect", "of": {"defect": "interstitial Al"}, "method": {"name": "HSE06 supercell at one k-point, with the atoms relaxed from where r²SCAN left them after a search in PBEsol, and corrected for its size, with r²SCAN's changes of energy in a larger supercell of 175 atoms", "program": "VASP 6.6.1, with our DFT code for the band gap and the permittivities, and pydefect 0.10.1 for the correction", "known_error": "This sort of defect wasn't checked systematically, but donors' levels deeper than 0.1 eV were 0.3 eV from measured ones on average, and anion vacancies' 0.5 eV; those tests had no larger supercell and no relaxation in the hybrid. This method failed a later check on impurities of many sorts, though it would have passed without the cases in Ge. It missed 11 of 52 measured levels, and we allowed at most a fifth. With each missed one put at a band edge, it was off by 17% of the gap on average, and a guess of mid-gap by 24%. That leaves out 54 more, which it hadn't settled or hadn't been run for. Of the 33 in hosts other than Ge it missed 2, and was off by 9%, against that guess's 24%."}, "notes": ["Charges from +3 to +1 were calculated, in a supercell of 63 atoms whose images lie 9.9 Å apart. There, at one mean-value k-point, away from Γ, VASP relaxed 23 defect structures with PBEsol, and then, with r²SCAN, the best at each charge that the defect held. A relaxation stops, often at its first step in the second functional, once it is predicted to gain under 4 meV more in the first or 8 meV in the second, and that gain is counted. One that runs out of steps may have up to 50 meV left. The size correction (after Kumagai and Oba) uses a static permittivity of 9.4 to 13.0 by axis.", "Only its likeliest places were calculated, so a lower one may have been missed. Only the nearest neighbours are listed, so longer bonds may be left out.", "The remaining notes are on the crystal's structure and ground state.", "The gap of an oxide of Zn, Cd, In or tetravalent Sn in r²SCAN is often half the real one."], "caution": "Some of these results are doubtful; see the notes after them.", "structure": {"cell": {"a": 3.311, "c": 25.764}, "sites": [["Zn", "3a", 0, 0, 0], ["In", "3a", 0, 0, 0.2157], ["Ga", "3a", 0, 0, 0.4316], ["O", "3a", 0, 0, 0.0977], ["O", "3a", 0, 0, 0.3553], ["O", "3a", 0, 0, 0.5074], ["O", "3a", 0, 0, 0.9235]], "relaxed_in": "r²SCAN", "starting_structure": "a calculated one from the Materials Project"}, "values": {"host_band_gap_eV": 3.03, "stable_charges": null, "transition_levels": [{"charges": "+3/+1", "above_valence_band_eV": null, "below_conduction_band_eV": null}, {"charges": "+1/0", "above_valence_band_eV": null, "below_conduction_band_eV": null}]}, "ground_state": {"method": "r²SCAN", "program": "our DFT code", "energy_above_hull_meV_per_atom": 22, "magnetic_order": "none"}, "notes_on_the_results": {"notes": ["VASP then relaxed the perfect cell and four of the defect's structures in HSE06, on the same lattice. The perfect cell's atoms moved by up to 0.02 Å, which gained 0.02 eV, and the defect's structures were given the same moves beforehand. The valence-band top is the perfect cell's highest level, moved by r²SCAN's step from its k-point to the true top. The gap of 3.03 eV is HSE06's by our DFT code on r²SCAN's structure, plus the 0.02 eV by which relaxing widened it at the cell's k-point.", "A carrier that is widely spread in r²SCAN isn't shown to be localised in the hybrid. In so small a cell its exchange with itself and the size correction then make its level too deep, so that isn't settled.", "With r²SCAN, VASP also relaxed the states that are stable or nearly so in a larger supercell, of 175 atoms whose images lie 12.8 Å apart, and corrected them likewise. That changed their energies by −0.13 eV at +3. HSE06 wasn't run in that cell, and its energies at those charges are given the same changes.", "As the Fermi level rises through the gap, the defect's charge seems to go from +3 to +1, then 0. (+3/+1) isn't settled, and came out 2.96 eV above the valence-band top and 0.07 eV below the conduction-band bottom. It takes more than one electron at once, but there the charge +2 lies 0.06 eV higher, so near that a negative U isn't shown. (+1/0) is shallow: no supercell had that charge, and a hydrogen-like model with a calculated band mass of 0.23 free-electron masses binds it by roughly 0.029 eV. No negative state was found to be stable in the gap.", "Counting from the valence-band top, the study from r²SCAN's energies, in HSE06's gap of 3.01 eV on r²SCAN's structure, has (+3/+2) not settled; (+2/+1) not settled; (+1/0) not settled. Not all of that study's levels are settled.", "At a charge of +3, it has 4 O at 1.72 to 1.78 Å, and one In atom has moved 0.8 Å away from it. At a charge of +1, it has 4 O at 1.80 to 1.83 Å, and one In atom has moved 1.4 Å away from it.", "The defect's own relaxation in HSE06 gained 0.03 eV at +3, 0.02 eV at +2 and 0.05 eV at +1.", "No run was made at a charge of 0, so a deeper state there isn't ruled out. No run was made at a negative charge, since the search stops where PBEsol shows no level of the defect's own for more electrons, so such a state isn't ruled out.", "HSE06 often makes so wide a gap too narrow, by a few tenths of an eV or, in the widest, by over 2 eV, so levels may lie further from one edge or both than is given, and one just inside the true gap may be missed.", "This defect has settled charges or levels only in r²SCAN, so no other functional confirms them.", "Across a series of dopants between the atoms in this crystal, r²SCAN, HSE06 and DD-RSH-CAM agree on the trend of the levels that all three give as values. Among 9 dopants, 10 pairs of those levels have the same charges and lie at least 5% of the gap apart in some functional, and all three put 10 of these pairs in the same order. That leaves out any level that one of them doesn't settle, on which they may agree less. On whether a dopant can turn positive, negative, both or neither anywhere in the gap, they agree for 8 of the 9 whose stable charges all three give."]}, "run_times": {"this_property": ["Our DFT code, r²SCAN single point (7 atoms, 121 k-points): 4 s on 4 vCPUs (AMD EPYC).", "Our DFT code, HSE06 single point with band energies (7 atoms, 121 k-points, bands at 3 k-points): 31 s on 16 vCPUs (AMD EPYC).", "Our DFT code, r²SCAN single point with band energies (7 atoms, 432 k-points, bands at 4 k-points): 5 s on 4 vCPUs (AMD EPYC).", "Our DFT code, r²SCAN DFPT Γ-point phonons, permittivity and Born charges with their ground state (7 atoms, 256 k-points, further k-points of its own for the field's response): 15 s on 16 vCPUs (AMD EPYC).", "pydefect, finite-size charge corrections, 32 runs: 2 to 3 s each on 4 vCPUs, summing to 86 s.", "Its runs, timed or not, include those on the perfect crystal, and the semilocal search for the defect's structures."]}}